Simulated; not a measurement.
{"material": "amorphous Ca₀.₈Si₀.₂O₁.₀₃N₀.₁₁ on 4H-SiC", "family": "amorphous insulators on GaN and silicon carbide", "design": {"channel": "4H-SiC", "host": "Ca", "guest": "Si", "share": 0.2, "nitrogen": 0.1}, "what": "one periodic stack of amorphous Ca₀.₈Si₀.₂O₁.₀₃N₀.₁₁ and 4H-SiC(0001), with two interfaces", "formula": "Ca40C120H24N6O63Si130", "method": "Quenched from the melt with the learned potential PET-MAD, and partly relaxed in r²SCAN with the channel's inner planes held. The barriers use this stack's line-up, HSE06 edges for the channel, and dielectric-dependent PBE0 edges for the vibrating glass. The channel is two mirrored halves, whose backs are capped with hydrogen and face each other across a gap.", "check_against_measurements": {"summary": "Barriers for holes were compared with 18 photoemission values from three groups, mostly of simple oxides on GaN. A change of insulator within one group's values was 0.63 eV off, against 1.03 eV for predicting no change, but among the metal oxides alone it was hardly better than predicting no change. Barriers for electrons failed the same check (1.6 eV off, no better than no change), and oxynitrides, the interface's own dipole and the other properties are unchecked.", "properties": {"barrier for holes": {"bar": "missed, with an error in a change of 0.63 eV, where 0.5 was allowed and predicting no change gives 1.03", "least_change_taken_as_resolved": "0.65 eV"}}, "failed": {"barrier for electrons": "an error in a change of 1.63 eV, against a bar of 0.50 and 1.60 for predicting no change"}}, "caveats": ["By our own rule, a cell is partly crystallised if its cations' strongest Bragg peak is over half a perfect crystal's. Glassy ones have 0.15 to 0.4 of it, and some lie between.", "The hybrid's gaps of these glasses can miss those of real films by about 2 eV either way. Silica's is 9.9 eV against a measured 8.9 (Afanas'ev and Stesmans, 2000), and MgO's barriers on GaN are 2.3 eV for holes and 0.1 for electrons, against a measured 1.2 and 2.8 (Supardan and colleagues, 2019)."], "caution": "Some of these results are doubtful; see the notes after them.", "quench_ps": 13.8, "partly_crystallised": false, "strongest_bragg_peak_of_the_cations": 0.164, "barriers_ev": {"electrons": -0.244, "holes": 1.541}, "r2scan_gap_at_one_k_point_ev": 0.907, "largest_force_left_ev_angstrom": 0.097, "structure_from_learned_potential": {"lattice_angstrom": [[9.228, 5.328, 0.0], [-9.228, 5.328, 0.0], [0.0, 0.0, 51.929]], "sites_fractional": [["Si", 1.0, 0.502, 0.5292], ["Si", 0.1697, 0.8396, 0.5295], ["Si", 0.0029, 0.0055, 0.5292], ["Si", 0.1726, 0.3419, 0.5285], ["Si", 0.3366, 0.6744, 0.5265], ["Si", 0.3349, 0.1726, 0.5238], ["Si", 0.503, 0.5057, 0.5278], ["Si", 0.667, 0.8384, 0.5279], ["Si", 0.5052, 0.0058, 0.5262], ["Si", 0.6674, 0.3364, 0.5283], ["Si", 0.8392, 0.6744, 0.5281], ["Si", 0.8402, 0.1706, 0.5296], ["C", 0.1676, 0.6713, 0.5163], ["C", 0.3364, 0.0042, 0.5155], ["C", 0.1679, 0.1721, 0.5154], ["C", 0.3374, 0.5074, 0.5154], ["C", 0.5022, 0.8385, 0.5143], ["C", 0.5025, 0.3388, 0.515], ["C", 0.6695, 0.6722, 0.5159], ["C", 0.8352, 0.0026, 0.5162], ["C", 0.6717, 0.1713, 0.5159], ["C", 0.8343, 0.5034, 0.5159], ["C", 0.0055, 0.8402, 0.5158], ["C", 0.0036, 0.3373, 0.516], ["Si", 0.166, 0.667, 0.4797], ["Si", 0.3333, 0.0002, 0.4789], ["Si", 0.1663, 0.1674, 0.4791], ["Si", 0.3337, 0.5013, 0.4793], ["Si", 0.5006, 0.834, 0.4787], ["Si", 0.5006, 0.3344, 0.4788], ["Si", 0.6673, 0.668, 0.4796], ["Si", 0.8336, 0.0003, 0.4798], ["Si", 0.6684, 0.1677, 0.4796], ["Si", 0.8336, 0.5004, 0.4798], ["Si", 0.0008, 0.8344, 0.4797], ["Si", 0.0003, 0.334, 0.4799], ["C", 0.1667, 0.5, 0.4672], ["C", 0.3333, 0.8333, 0.4672], ["C", 0.1667, 1.0, 0.4672], ["C", 0.3333, 0.3333, 0.4672], ["C", 0.5, 0.6667, 0.4672], ["C", 0.5, 0.1667, 0.4672], ["C", 0.6667, 0.5, 0.4672], ["C", 0.8333, 0.8333, 0.4672], ["C", 0.6667, 1.0, 0.4672], ["C", 0.8333, 0.3333, 0.4672], ["C", 0.0, 0.6667, 0.4672], ["C", 0.0, 0.1667, 0.4672], ["Si", 0.1667, 0.5, 0.4307], ["Si", 0.3333, 0.8333, 0.4307], ["Si", 0.1667, 1.0, 0.4307], ["Si", 0.3333, 0.3333, 0.4307], ["Si", 0.5, 0.6667, 0.4307], ["Si", 0.5, 0.1667, 0.4307], ["Si", 0.6667, 0.5, 0.4307], ["Si", 0.8333, 0.8333, 0.4307], ["Si", 0.6667, 1.0, 0.4307], ["Si", 0.8333, 0.3333, 0.4307], ["Si", 0.0, 0.6667, 0.4307], ["Si", 0.0, 0.1667, 0.4307], ["C", 0.1667, 0.6667, 0.4186], ["C", 0.3333, 0.0, 0.4186], ["C", 0.1667, 0.1667, 0.4186], ["C", 0.3333, 0.5, 0.4186], ["C", 0.5, 0.8333, 0.4186], ["C", 0.5, 0.3333, 0.4186], ["C", 0.6667, 0.6667, 0.4186], ["C", 0.8333, 0.0, 0.4186], ["C", 0.6667, 0.1667, 0.4186], ["C", 0.8333, 0.5, 0.4186], ["C", 0.0, 0.8333, 0.4186], ["C", 0.0, 0.3333, 0.4186], ["Si", 0.1667, 0.6667, 0.3823], ["Si", 0.3333, 0.0, 0.3823], ["Si", 0.1667, 0.1667, 0.3823], ["Si", 0.3333, 0.5, 0.3823], ["Si", 0.5, 0.8333, 0.3823], ["Si", 0.5, 0.3333, 0.3823], ["Si", 0.6667, 0.6667, 0.3823], ["Si", 0.8333, 0.0, 0.3823], ["Si", 0.6667, 0.1667, 0.3823], ["Si", 0.8333, 0.5, 0.3823], ["Si", 0.0, 0.8333, 0.3823], ["Si", 0.0, 0.3333, 0.3823], ["C", 1.0, 0.5, 0.3702], ["C", 0.1667, 0.8333, 0.3702], ["C", 0.0, 0.0, 0.3702], ["C", 0.1667, 0.3333, 0.3702], ["C", 0.3333, 0.6667, 0.3702], ["C", 0.3333, 0.1667, 0.3702], ["C", 0.5, 0.5, 0.3702], ["C", 0.6667, 0.8333, 0.3702], ["C", 0.5, 1.0, 0.3702], ["C", 0.6667, 0.3333, 0.3702], ["C", 0.8333, 0.6667, 0.3702], ["C", 0.8333, 0.1667, 0.3702], ["Si", 1.0, 0.5, 0.3338], ["Si", 0.1667, 0.8333, 0.3338], ["Si", 0.0, 0.0, 0.3338], ["Si", 0.1667, 0.3333, 0.3338], ["Si", 0.3333, 0.6667, 0.3338], ["Si", 0.3333, 0.1667, 0.3338], ["Si", 0.5, 0.5, 0.3338], ["Si", 0.6667, 0.8333, 0.3338], ["Si", 0.5, 1.0, 0.3338], ["Si", 0.6667, 0.3333, 0.3338], ["Si", 0.8333, 0.6667, 0.3338], ["Si", 0.8333, 0.1667, 0.3338], ["C", 0.1667, 0.6667, 0.3216], ["C", 0.3333, 0.0, 0.3216], ["C", 0.1667, 0.1667, 0.3216], ["C", 0.3333, 0.5, 0.3216], ["C", 0.5, 0.8333, 0.3216], ["C", 0.5, 0.3333, 0.3216], ["C", 0.6667, 0.6667, 0.3216], ["C", 0.8333, 0.0, 0.3216], ["C", 0.6667, 0.1667, 0.3216], ["C", 0.8333, 0.5, 0.3216], ["C", 0.0, 0.8333, 0.3216], ["C", 0.0, 0.3333, 0.3216], ["H", 0.1667, 0.6667, 0.301], ["H", 0.3333, 0.0, 0.301], ["H", 0.1667, 0.1667, 0.301], ["H", 0.3333, 0.5, 0.301], ["H", 0.5, 0.8333, 0.301], ["H", 0.5, 0.3333, 0.301], ["H", 0.6667, 0.6667, 0.301], ["H", 0.8333, 0.0, 0.301], ["H", 0.6667, 0.1667, 0.301], ["H", 0.8333, 0.5, 0.301], ["H", 0.0, 0.8333, 0.301], ["H", 0.0, 0.3333, 0.301], ["Si", 0.9945, 0.4949, 0.9977], ["Si", 0.1652, 0.833, 0.0018], ["Si", 0.0063, 0.0081, 0.9992], ["Si", 0.1778, 0.34, 0.9966], ["Si", 0.3381, 0.6684, 0.9987], ["Si", 0.3322, 0.165, 0.0021], ["Si", 0.507, 0.5049, 0.9982], ["Si", 0.6711, 0.8365, 0.9995], ["Si", 0.4986, 0.9983, 0.0015], ["Si", 0.6624, 0.3258, 0.9977], ["Si", 0.8385, 0.6732, 0.0001], ["Si", 0.8305, 0.1614, 0.9999], ["C", 0.1651, 0.6636, 0.0106], ["C", 0.3329, 0.9985, 0.0134], ["C", 0.1705, 0.1717, 0.0122], ["C", 0.34, 0.5047, 0.0113], ["C", 0.5022, 0.8343, 0.0119], ["C", 0.5009, 0.3337, 0.0111], ["C", 0.6698, 0.6691, 0.0119], ["C", 0.8362, 0.0002, 0.0124], ["C", 0.6651, 0.165, 0.0122], ["C", 0.8302, 0.4977, 0.0105], ["C", 0.0034, 0.8381, 0.0126], ["C", 0.0016, 0.3326, 0.0102], ["Si", 0.1659, 0.6651, 0.0479], ["Si", 0.3331, 0.9997, 0.0493], ["Si", 0.167, 0.1681, 0.0483], ["Si", 0.3346, 0.5007, 0.0477], ["Si", 0.5006, 0.8332, 0.0484], ["Si", 0.5005, 0.3342, 0.048], ["Si", 0.6668, 0.6669, 0.0481], ["Si", 0.834, 1.0, 0.0483], ["Si", 0.6666, 0.1668, 0.0485], ["Si", 0.8325, 0.499, 0.0476], ["Si", 0.0004, 0.8344, 0.0486], ["Si", 0.0008, 0.3335, 0.0473], ["C", 0.1667, 0.5, 0.0605], ["C", 0.3333, 0.8333, 0.0605], ["C", 0.1667, 1.0, 0.0605], ["C", 0.3333, 0.3333, 0.0605], ["C", 0.5, 0.6667, 0.0605], ["C", 0.5, 0.1667, 0.0605], ["C", 0.6667, 0.5, 0.0605], ["C", 0.8333, 0.8333, 0.0605], ["C", 0.6667, 1.0, 0.0605], ["C", 0.8333, 0.3333, 0.0605], ["C", 0.0, 0.6667, 0.0605], ["C", 0.0, 0.1667, 0.0605], ["Si", 0.1667, 0.5, 0.097], ["Si", 0.3333, 0.8333, 0.097], ["Si", 0.1667, 1.0, 0.097], ["Si", 0.3333, 0.3333, 0.097], ["Si", 0.5, 0.6667, 0.097], ["Si", 0.5, 0.1667, 0.097], ["Si", 0.6667, 0.5, 0.097], ["Si", 0.8333, 0.8333, 0.097], ["Si", 0.6667, 1.0, 0.097], ["Si", 0.8333, 0.3333, 0.097], ["Si", 0.0, 0.6667, 0.097], ["Si", 0.0, 0.1667, 0.097], ["C", 0.1667, 0.6667, 0.1091], ["C", 0.3333, 0.0, 0.1091], ["C", 0.1667, 0.1667, 0.1091], ["C", 0.3333, 0.5, 0.1091], ["C", 0.5, 0.8333, 0.1091], ["C", 0.5, 0.3333, 0.1091], ["C", 0.6667, 0.6667, 0.1091], ["C", 0.8333, 0.0, 0.1091], ["C", 0.6667, 0.1667, 0.1091], ["C", 0.8333, 0.5, 0.1091], ["C", 0.0, 0.8333, 0.1091], ["C", 0.0, 0.3333, 0.1091], ["Si", 0.1667, 0.6667, 0.1455], ["Si", 0.3333, 0.0, 0.1455], ["Si", 0.1667, 0.1667, 0.1455], ["Si", 0.3333, 0.5, 0.1455], ["Si", 0.5, 0.8333, 0.1455], ["Si", 0.5, 0.3333, 0.1455], ["Si", 0.6667, 0.6667, 0.1455], ["Si", 0.8333, 0.0, 0.1455], ["Si", 0.6667, 0.1667, 0.1455], ["Si", 0.8333, 0.5, 0.1455], ["Si", 0.0, 0.8333, 0.1455], ["Si", 0.0, 0.3333, 0.1455], ["C", 1.0, 0.5, 0.1575], ["C", 0.1667, 0.8333, 0.1575], ["C", 0.0, 0.0, 0.1575], ["C", 0.1667, 0.3333, 0.1575], ["C", 0.3333, 0.6667, 0.1575], ["C", 0.3333, 0.1667, 0.1575], ["C", 0.5, 0.5, 0.1575], ["C", 0.6667, 0.8333, 0.1575], ["C", 0.5, 1.0, 0.1575], ["C", 0.6667, 0.3333, 0.1575], ["C", 0.8333, 0.6667, 0.1575], ["C", 0.8333, 0.1667, 0.1575], ["Si", 1.0, 0.5, 0.1939], ["Si", 0.1667, 0.8333, 0.1939], ["Si", 0.0, 0.0, 0.1939], ["Si", 0.1667, 0.3333, 0.1939], ["Si", 0.3333, 0.6667, 0.1939], ["Si", 0.3333, 0.1667, 0.1939], ["Si", 0.5, 0.5, 0.1939], ["Si", 0.6667, 0.8333, 0.1939], ["Si", 0.5, 1.0, 0.1939], ["Si", 0.6667, 0.3333, 0.1939], ["Si", 0.8333, 0.6667, 0.1939], ["Si", 0.8333, 0.1667, 0.1939], ["C", 0.1667, 0.6667, 0.2061], ["C", 0.3333, 0.0, 0.2061], ["C", 0.1667, 0.1667, 0.2061], ["C", 0.3333, 0.5, 0.2061], ["C", 0.5, 0.8333, 0.2061], ["C", 0.5, 0.3333, 0.2061], ["C", 0.6667, 0.6667, 0.2061], ["C", 0.8333, 0.0, 0.2061], ["C", 0.6667, 0.1667, 0.2061], ["C", 0.8333, 0.5, 0.2061], ["C", 0.0, 0.8333, 0.2061], ["C", 0.0, 0.3333, 0.2061], ["H", 0.1667, 0.6667, 0.2267], ["H", 0.3333, 0.0, 0.2267], ["H", 0.1667, 0.1667, 0.2267], ["H", 0.3333, 0.5, 0.2267], ["H", 0.5, 0.8333, 0.2267], ["H", 0.5, 0.3333, 0.2267], ["H", 0.6667, 0.6667, 0.2267], ["H", 0.8333, 0.0, 0.2267], ["H", 0.6667, 0.1667, 0.2267], ["H", 0.8333, 0.5, 0.2267], ["H", 0.0, 0.8333, 0.2267], ["H", 0.0, 0.3333, 0.2267], ["O", 0.1478, 0.9329, 0.8035], ["Ca", 0.6815, 0.5297, 0.5837], ["Ca", 0.2923, 0.1287, 0.6964], ["Ca", 0.0718, 0.8905, 0.7647], ["Ca", 0.5884, 0.1704, 0.6843], ["O", 0.4992, 0.9917, 0.5582], ["O", 0.5839, 0.8538, 0.8037], ["O", 0.9156, 0.8565, 0.8913], ["Si", 0.809, 0.68, 0.8964], ["O", 0.9768, 0.5742, 0.704], ["O", 0.1925, 0.3533, 0.5591], ["Ca", 0.7058, 0.9461, 0.6252], ["O", 0.8769, 0.2317, 0.9082], ["O", 0.2608, 0.9117, 0.8602], ["Ca", 0.868, 0.1818, 0.7428], ["Ca", 0.8187, 0.3189, 0.5861], ["Ca", 0.7061, 0.8081, 0.7461], ["O", 0.4827, 0.9432, 0.7063], ["O", 0.8091, 0.1441, 0.969], ["Ca", 0.1714, 0.6638, 0.945], ["O", 0.4949, 0.0483, 0.7906], ["O", 0.6734, 0.8401, 0.9681], ["O", 0.2339, 0.6921, 0.6653], ["N", 0.777, 0.1158, 0.8037], ["O", 0.1302, 0.7919, 0.6197], ["Ca", 0.0535, 0.2065, 0.6902], ["O", 0.8248, 0.9049, 0.8311], ["O", 0.3486, 0.6825, 0.9674], ["O", 0.9171, 0.6234, 0.9083], ["O", 0.2963, 0.3436, 0.6725], ["O", 0.3645, 0.0748, 0.6597], ["Ca", 0.3716, 0.2587, 0.6375], ["O", 0.8259, 0.8156, 0.6183], ["Ca", 0.5283, 0.4976, 0.6842], ["N", 0.4787, 0.8431, 0.6041], ["N", 0.6219, 0.5234, 0.637], ["O", 0.6411, 0.9917, 0.7563], ["O", 0.6454, 0.9959, 0.8506], ["Si", 0.3272, 0.9945, 0.9575], ["Si", 0.9535, 0.4084, 0.7018], ["Ca", 0.358, 0.3209, 0.9458], ["O", 0.3242, 0.9868, 0.9267], ["Ca", 0.3922, 0.1201, 0.582], ["Ca", 0.4176, 0.8541, 0.8839], ["Ca", 0.8579, 0.8638, 0.9448], ["O", 0.8817, 0.7248, 0.6611], ["Si", 0.8346, 0.25, 0.6509], ["O", 0.0561, 0.3709, 0.7202], ["O", 0.0171, 0.0208, 0.9684], ["Ca", 0.3594, 0.526, 0.586], ["O", 0.9293, 0.6822, 0.8348], ["O", 0.8346, 0.7291, 0.7656], ["Ca", 0.1385, 0.8414, 0.8973], ["Ca", 0.9927, 0.5973, 0.6507], ["O", 0.638, 0.8416, 0.5593], ["O", 0.681, 0.4565, 0.8237], ["O", 0.598, 0.9056, 0.9113], ["Ca", 0.6608, 0.9045, 0.692], ["O", 0.8374, 0.5049, 0.6115], ["O", 0.7897, 0.3003, 0.7148], ["O", 0.2192, 0.9405, 0.7298], ["Si", 0.689, 0.4092, 0.6293], ["Ca", 0.5185, 0.6976, 0.9402], ["Ca", 0.2425, 0.7681, 0.7043], ["Ca", 0.3135, 0.9006, 0.8188], ["Ca", 0.0456, 0.9146, 0.8412], ["O", 0.204, 0.1204, 0.6078], ["O", 0.8679, 0.206, 0.622], ["O", 0.6818, 0.6657, 0.7127], ["O", 0.6514, 0.328, 0.5592], ["O", 0.4715, 0.9946, 0.969], ["O", 0.8567, 0.6946, 0.9691], ["Si", 0.8003, 0.5332, 0.8467], ["Ca", 0.9813, 0.4609, 0.8907], ["O", 0.9966, 0.5007, 0.5601], ["O", 0.5045, 0.5025, 0.5587], ["O", 0.2097, 0.669, 0.9018], ["O", 0.1831, 0.8533, 0.5605], ["O", 0.8499, 0.1726, 0.5604], ["Si", 0.721, 0.9701, 0.8248], ["Ca", 0.7602, 0.5094, 0.9456], ["O", 0.5262, 0.51, 0.9665], ["O", 0.6904, 0.6521, 0.9184], ["N", 0.7325, 0.3326, 0.6527], ["N", 0.9809, 0.361, 0.6704], ["Ca", 0.084, 0.948, 0.6415], ["O", 0.3301, 0.1377, 0.9695], ["Ca", 0.0526, 0.2069, 0.5898], ["O", 0.1789, 0.4696, 0.6107], ["Ca", 0.9253, 0.8283, 0.7008], ["O", 0.5228, 0.3075, 0.7101], ["O", 0.5612, 0.2905, 0.6093], ["O", 0.073, 0.0208, 0.68], ["Ca", 0.1542, 0.6542, 0.5895], ["O", 0.9832, 0.4906, 0.9655], ["Ca", 0.7372, 0.488, 0.7258], ["Ca", 0.6531, 0.0975, 0.9387], ["Si", 0.6225, 0.0077, 0.7869], ["O", 0.8625, 0.9993, 0.7206], ["Si", 0.7451, 0.7048, 0.6432], ["Ca", 0.3485, 0.8764, 0.6391], ["O", 0.8468, 0.688, 0.5588], ["O", 0.0126, 0.0205, 0.5598], ["O", 0.356, 0.6996, 0.5587], ["O", 0.1835, 0.8512, 0.969], ["Ca", 0.7895, 0.0145, 0.8866], ["Ca", 0.0074, 0.8553, 0.5864], ["Ca", 0.2222, 0.4885, 0.6523], ["Si", 0.5009, 0.8517, 0.5729], ["Ca", 0.7659, 0.6894, 0.8063], ["O", 0.7322, 0.5839, 0.8707], ["Ca", 0.6889, 0.2403, 0.8282], ["Ca", 0.4599, 0.0462, 0.7416], ["N", 0.1999, 0.3508, 0.9646], ["Ca", 0.9937, 0.2917, 0.9474], ["O", 0.8454, 0.4154, 0.8559], ["O", 0.6498, 0.3049, 0.9663], ["O", 0.6526, 0.7699, 0.6578], ["O", 0.736, 0.0858, 0.664]]}, "structure_after_r2scan": {"lattice_angstrom": [[9.228, 5.328, 0.0], [-9.228, 5.328, 0.0], [0.0, 0.0, 51.929]], "sites_fractional": [["Si", 0.9941, 0.4949, 0.5293], ["Si", 0.1644, 0.8327, 0.5296], ["Si", 0.9981, 0.9984, 0.5288], ["Si", 0.1677, 0.3354, 0.5286], ["Si", 0.3321, 0.6667, 0.5263], ["Si", 0.3324, 0.1686, 0.5207], ["Si", 0.499, 0.5016, 0.5283], ["Si", 0.6634, 0.8329, 0.5282], ["Si", 0.5027, 0.0005, 0.5265], ["Si", 0.6658, 0.3329, 0.5286], ["Si", 0.8342, 0.6675, 0.5283], ["Si", 0.8361, 0.1647, 0.5293], ["C", 0.1639, 0.6658, 0.5168], ["C", 0.3333, 1.0, 0.5163], ["C", 0.1646, 0.1668, 0.5156], ["C", 0.3332, 0.5009, 0.5156], ["C", 0.4987, 0.8332, 0.5147], ["C", 0.5001, 0.3351, 0.5155], ["C", 0.6661, 0.6677, 0.5163], ["C", 0.8314, 0.9973, 0.5162], ["C", 0.6683, 0.167, 0.5163], ["C", 0.8312, 0.4992, 0.5159], ["C", 0.0015, 0.8343, 0.5161], ["C", 0.0002, 0.3322, 0.5161], ["Si", 0.1649, 0.6658, 0.4799], ["Si", 0.3329, 0.9992, 0.4786], ["Si", 0.1654, 0.1667, 0.4787], ["Si", 0.333, 0.5004, 0.4793], ["Si", 0.5006, 0.8333, 0.4788], ["Si", 0.5008, 0.3345, 0.4786], ["Si", 0.6667, 0.6674, 0.4797], ["Si", 0.8326, 0.9988, 0.4798], ["Si", 0.6681, 0.1671, 0.4797], ["Si", 0.8333, 0.4996, 0.4798], ["Si", 0.9998, 0.8328, 0.4798], ["Si", 0.9999, 0.3334, 0.4799], ["C", 0.1667, 0.5, 0.4672], ["C", 0.3333, 0.8333, 0.4672], ["C", 0.1667, 1.0, 0.4672], ["C", 0.3333, 0.3333, 0.4672], ["C", 0.5, 0.6667, 0.4672], ["C", 0.5, 0.1667, 0.4672], ["C", 0.6667, 0.5, 0.4672], ["C", 0.8333, 0.8333, 0.4672], ["C", 0.6667, 1.0, 0.4672], ["C", 0.8333, 0.3333, 0.4672], ["C", 0.0, 0.6667, 0.4672], ["C", 0.0, 0.1667, 0.4672], ["Si", 0.1667, 0.5, 0.4307], ["Si", 0.3333, 0.8333, 0.4307], ["Si", 0.1667, 1.0, 0.4307], ["Si", 0.3333, 0.3333, 0.4307], ["Si", 0.5, 0.6667, 0.4307], ["Si", 0.5, 0.1667, 0.4307], ["Si", 0.6667, 0.5, 0.4307], ["Si", 0.8333, 0.8333, 0.4307], ["Si", 0.6667, 1.0, 0.4307], ["Si", 0.8333, 0.3333, 0.4307], ["Si", 0.0, 0.6667, 0.4307], ["Si", 0.0, 0.1667, 0.4307], ["C", 0.1667, 0.6667, 0.4186], ["C", 0.3333, 0.0, 0.4186], ["C", 0.1667, 0.1667, 0.4186], ["C", 0.3333, 0.5, 0.4186], ["C", 0.5, 0.8333, 0.4186], ["C", 0.5, 0.3333, 0.4186], ["C", 0.6667, 0.6667, 0.4186], ["C", 0.8333, 0.0, 0.4186], ["C", 0.6667, 0.1667, 0.4186], ["C", 0.8333, 0.5, 0.4186], ["C", 0.0, 0.8333, 0.4186], ["C", 0.0, 0.3333, 0.4186], ["Si", 0.1667, 0.6667, 0.3823], ["Si", 0.3333, 0.0, 0.3823], ["Si", 0.1667, 0.1667, 0.3823], ["Si", 0.3333, 0.5, 0.3823], ["Si", 0.5, 0.8333, 0.3823], ["Si", 0.5, 0.3333, 0.3823], ["Si", 0.6667, 0.6667, 0.3823], ["Si", 0.8333, 0.0, 0.3823], ["Si", 0.6667, 0.1667, 0.3823], ["Si", 0.8333, 0.5, 0.3823], ["Si", 0.0, 0.8333, 0.3823], ["Si", 0.0, 0.3333, 0.3823], ["C", 1.0, 0.5, 0.3702], ["C", 0.1667, 0.8333, 0.3702], ["C", 0.0, 0.0, 0.3702], ["C", 0.1667, 0.3333, 0.3702], ["C", 0.3333, 0.6667, 0.3702], ["C", 0.3333, 0.1667, 0.3702], ["C", 0.5, 0.5, 0.3702], ["C", 0.6667, 0.8333, 0.3702], ["C", 0.5, 1.0, 0.3702], ["C", 0.6667, 0.3333, 0.3702], ["C", 0.8333, 0.6667, 0.3702], ["C", 0.8333, 0.1667, 0.3702], ["Si", 1.0, 0.5, 0.3338], ["Si", 0.1667, 0.8333, 0.3338], ["Si", 0.0, 0.0, 0.3338], ["Si", 0.1667, 0.3333, 0.3338], ["Si", 0.3333, 0.6667, 0.3338], ["Si", 0.3333, 0.1667, 0.3338], ["Si", 0.5, 0.5, 0.3338], ["Si", 0.6667, 0.8333, 0.3338], ["Si", 0.5, 1.0, 0.3338], ["Si", 0.6667, 0.3333, 0.3338], ["Si", 0.8333, 0.6667, 0.3338], ["Si", 0.8333, 0.1667, 0.3338], ["C", 0.1667, 0.6667, 0.3216], ["C", 0.3333, 0.0, 0.3216], ["C", 0.1667, 0.1667, 0.3216], ["C", 0.3333, 0.5, 0.3216], ["C", 0.5, 0.8333, 0.3216], ["C", 0.5, 0.3333, 0.3216], ["C", 0.6667, 0.6667, 0.3216], ["C", 0.8333, 0.0, 0.3216], ["C", 0.6667, 0.1667, 0.3216], ["C", 0.8333, 0.5, 0.3216], ["C", 0.0, 0.8333, 0.3216], ["C", 0.0, 0.3333, 0.3216], ["H", 0.1667, 0.6667, 0.301], ["H", 0.3333, 0.0, 0.301], ["H", 0.1667, 0.1667, 0.301], ["H", 0.3333, 0.5, 0.301], ["H", 0.5, 0.8333, 0.301], ["H", 0.5, 0.3333, 0.301], ["H", 0.6667, 0.6667, 0.301], ["H", 0.8333, 0.0, 0.301], ["H", 0.6667, 0.1667, 0.301], ["H", 0.8333, 0.5, 0.301], ["H", 0.0, 0.8333, 0.301], ["H", 0.0, 0.3333, 0.301], ["Si", 0.9924, 0.4929, 0.9986], ["Si", 0.1644, 0.8327, 0.0023], ["Si", 0.0046, 0.0052, 0.9993], ["Si", 0.1749, 0.3377, 0.9971], ["Si", 0.3355, 0.6669, 0.9995], ["Si", 0.3314, 0.1642, 0.0022], ["Si", 0.5048, 0.5029, 0.9988], ["Si", 0.6684, 0.8346, 0.0001], ["Si", 0.4974, 0.9971, 0.0018], ["Si", 0.6622, 0.325, 0.9982], ["Si", 0.8374, 0.6724, 0.0001], ["Si", 0.8303, 0.1598, 0.0001], ["C", 0.1635, 0.663, 0.0109], ["C", 0.3323, 0.9982, 0.0135], ["C", 0.169, 0.1696, 0.0122], ["C", 0.3379, 0.5027, 0.0115], ["C", 0.5003, 0.8333, 0.0122], ["C", 0.4999, 0.3322, 0.0112], ["C", 0.6686, 0.6678, 0.012], ["C", 0.8351, 0.9985, 0.0125], ["C", 0.6648, 0.1636, 0.0121], ["C", 0.8291, 0.4975, 0.0107], ["C", 0.002, 0.8364, 0.0127], ["C", 0.0001, 0.3309, 0.0107], ["Si", 0.1655, 0.665, 0.0481], ["Si", 0.333, 0.9997, 0.0494], ["Si", 0.1667, 0.1677, 0.0483], ["Si", 0.3342, 0.5003, 0.0478], ["Si", 0.5003, 0.8331, 0.0486], ["Si", 0.5002, 0.3338, 0.0481], ["Si", 0.6667, 0.6667, 0.0482], ["Si", 0.8339, 0.9997, 0.0484], ["Si", 0.6665, 0.1664, 0.0485], ["Si", 0.832, 0.499, 0.0478], ["Si", 1.0, 0.834, 0.0487], ["Si", 0.0005, 0.3329, 0.0476], ["C", 0.1667, 0.5, 0.0605], ["C", 0.3333, 0.8333, 0.0605], ["C", 0.1667, 1.0, 0.0605], ["C", 0.3333, 0.3333, 0.0605], ["C", 0.5, 0.6667, 0.0605], ["C", 0.5, 0.1667, 0.0605], ["C", 0.6667, 0.5, 0.0605], ["C", 0.8333, 0.8333, 0.0605], ["C", 0.6667, 1.0, 0.0605], ["C", 0.8333, 0.3333, 0.0605], ["C", 0.0, 0.6667, 0.0605], ["C", 0.0, 0.1667, 0.0605], ["Si", 0.1667, 0.5, 0.097], ["Si", 0.3333, 0.8333, 0.097], ["Si", 0.1667, 1.0, 0.097], ["Si", 0.3333, 0.3333, 0.097], ["Si", 0.5, 0.6667, 0.097], ["Si", 0.5, 0.1667, 0.097], ["Si", 0.6667, 0.5, 0.097], ["Si", 0.8333, 0.8333, 0.097], ["Si", 0.6667, 1.0, 0.097], ["Si", 0.8333, 0.3333, 0.097], ["Si", 0.0, 0.6667, 0.097], ["Si", 0.0, 0.1667, 0.097], ["C", 0.1667, 0.6667, 0.1091], ["C", 0.3333, 0.0, 0.1091], ["C", 0.1667, 0.1667, 0.1091], ["C", 0.3333, 0.5, 0.1091], ["C", 0.5, 0.8333, 0.1091], ["C", 0.5, 0.3333, 0.1091], ["C", 0.6667, 0.6667, 0.1091], ["C", 0.8333, 0.0, 0.1091], ["C", 0.6667, 0.1667, 0.1091], ["C", 0.8333, 0.5, 0.1091], ["C", 0.0, 0.8333, 0.1091], ["C", 0.0, 0.3333, 0.1091], ["Si", 0.1667, 0.6667, 0.1455], ["Si", 0.3333, 0.0, 0.1455], ["Si", 0.1667, 0.1667, 0.1455], ["Si", 0.3333, 0.5, 0.1455], ["Si", 0.5, 0.8333, 0.1455], ["Si", 0.5, 0.3333, 0.1455], ["Si", 0.6667, 0.6667, 0.1455], ["Si", 0.8333, 0.0, 0.1455], ["Si", 0.6667, 0.1667, 0.1455], ["Si", 0.8333, 0.5, 0.1455], ["Si", 0.0, 0.8333, 0.1455], ["Si", 0.0, 0.3333, 0.1455], ["C", 1.0, 0.5, 0.1575], ["C", 0.1667, 0.8333, 0.1575], ["C", 0.0, 0.0, 0.1575], ["C", 0.1667, 0.3333, 0.1575], ["C", 0.3333, 0.6667, 0.1575], ["C", 0.3333, 0.1667, 0.1575], ["C", 0.5, 0.5, 0.1575], ["C", 0.6667, 0.8333, 0.1575], ["C", 0.5, 1.0, 0.1575], ["C", 0.6667, 0.3333, 0.1575], ["C", 0.8333, 0.6667, 0.1575], ["C", 0.8333, 0.1667, 0.1575], ["Si", 1.0, 0.5, 0.1939], ["Si", 0.1667, 0.8333, 0.1939], ["Si", 0.0, 0.0, 0.1939], ["Si", 0.1667, 0.3333, 0.1939], ["Si", 0.3333, 0.6667, 0.1939], ["Si", 0.3333, 0.1667, 0.1939], ["Si", 0.5, 0.5, 0.1939], ["Si", 0.6667, 0.8333, 0.1939], ["Si", 0.5, 1.0, 0.1939], ["Si", 0.6667, 0.3333, 0.1939], ["Si", 0.8333, 0.6667, 0.1939], ["Si", 0.8333, 0.1667, 0.1939], ["C", 0.1667, 0.6667, 0.2061], ["C", 0.3333, 0.0, 0.2061], ["C", 0.1667, 0.1667, 0.2061], ["C", 0.3333, 0.5, 0.2061], ["C", 0.5, 0.8333, 0.2061], ["C", 0.5, 0.3333, 0.2061], ["C", 0.6667, 0.6667, 0.2061], ["C", 0.8333, 0.0, 0.2061], ["C", 0.6667, 0.1667, 0.2061], ["C", 0.8333, 0.5, 0.2061], ["C", 0.0, 0.8333, 0.2061], ["C", 0.0, 0.3333, 0.2061], ["H", 0.1667, 0.6667, 0.2267], ["H", 0.3333, 0.0, 0.2267], ["H", 0.1667, 0.1667, 0.2267], ["H", 0.3333, 0.5, 0.2267], ["H", 0.5, 0.8333, 0.2267], ["H", 0.5, 0.3333, 0.2267], ["H", 0.6667, 0.6667, 0.2267], ["H", 0.8333, 0.0, 0.2267], ["H", 0.6667, 0.1667, 0.2267], ["H", 0.8333, 0.5, 0.2267], ["H", 0.0, 0.8333, 0.2267], ["H", 0.0, 0.3333, 0.2267], ["O", 0.1336, 0.954, 0.8072], ["Ca", 0.6732, 0.5219, 0.5845], ["Ca", 0.2288, 0.0528, 0.6981], ["Ca", 0.0358, 0.8646, 0.7705], ["Ca", 0.5226, 0.0965, 0.6837], ["O", 0.4921, 0.9777, 0.5585], ["O", 0.5648, 0.8425, 0.8108], ["O", 0.8876, 0.8516, 0.8933], ["Si", 0.7778, 0.6742, 0.8968], ["O", 0.9143, 0.4929, 0.7068], ["O", 0.1806, 0.3361, 0.5595], ["Ca", 0.6712, 0.8976, 0.6248], ["O", 0.8655, 0.2361, 0.9084], ["O", 0.2252, 0.9197, 0.8647], ["Ca", 0.8096, 0.1041, 0.7443], ["Ca", 0.7999, 0.2969, 0.5855], ["Ca", 0.647, 0.741, 0.7466], ["O", 0.4151, 0.8693, 0.7062], ["O", 0.8132, 0.1428, 0.969], ["Ca", 0.1606, 0.6595, 0.9473], ["O", 0.438, 0.9891, 0.7885], ["O", 0.6669, 0.8371, 0.9688], ["O", 0.1648, 0.6212, 0.6668], ["N", 0.7342, 0.1036, 0.8004], ["O", 0.1106, 0.7627, 0.6176], ["Ca", 0.9883, 0.1284, 0.6901], ["O", 0.8136, 0.9425, 0.8378], ["O", 0.3417, 0.6801, 0.9682], ["O", 0.8826, 0.6131, 0.9079], ["O", 0.2352, 0.2726, 0.6746], ["O", 0.3021, 0.005, 0.6604], ["Ca", 0.3048, 0.1924, 0.638], ["O", 0.7568, 0.733, 0.6174], ["Ca", 0.4679, 0.4205, 0.6857], ["N", 0.4504, 0.8313, 0.6033], ["N", 0.5532, 0.4517, 0.639], ["O", 0.5846, 0.9153, 0.7587], ["O", 0.6387, 0.0442, 0.8504], ["Si", 0.3255, 0.9944, 0.9578], ["Si", 0.8932, 0.3289, 0.7032], ["Ca", 0.3523, 0.3209, 0.9458], ["O", 0.3198, 0.9843, 0.9268], ["Ca", 0.3556, 0.0086, 0.5904], ["Ca", 0.3871, 0.8763, 0.8919], ["Ca", 0.8475, 0.8647, 0.9454], ["O", 0.8196, 0.6537, 0.6613], ["Si", 0.775, 0.1891, 0.6514], ["O", 0.9941, 0.2885, 0.7215], ["O", 0.0145, 0.0136, 0.9684], ["Ca", 0.3401, 0.4955, 0.5865], ["O", 0.8957, 0.6969, 0.8345], ["O", 0.7992, 0.7525, 0.7742], ["Ca", 0.1018, 0.835, 0.9009], ["Ca", 0.924, 0.5185, 0.6524], ["O", 0.6326, 0.8318, 0.5603], ["O", 0.6549, 0.4569, 0.8244], ["O", 0.584, 0.9122, 0.9122], ["Ca", 0.5984, 0.8429, 0.6915], ["O", 0.7758, 0.4436, 0.6141], ["O", 0.728, 0.2156, 0.7156], ["O", 0.1615, 0.8736, 0.7331], ["Si", 0.6229, 0.3405, 0.6302], ["Ca", 0.508, 0.7009, 0.9413], ["Ca", 0.1733, 0.6963, 0.7063], ["Ca", 0.2926, 0.9199, 0.8238], ["Ca", 0.0226, 0.9262, 0.8441], ["O", 0.1144, 0.0563, 0.6132], ["O", 0.8195, 0.16, 0.6225], ["O", 0.6262, 0.5759, 0.7166], ["O", 0.653, 0.3299, 0.5595], ["O", 0.4692, 0.9932, 0.9691], ["O", 0.8538, 0.6934, 0.9689], ["Si", 0.7782, 0.5423, 0.8463], ["Ca", 0.9618, 0.4642, 0.8913], ["O", 0.9841, 0.4858, 0.5603], ["O", 0.4975, 0.4977, 0.5593], ["O", 0.1817, 0.6689, 0.9041], ["O", 0.177, 0.8435, 0.5611], ["O", 0.8411, 0.1594, 0.5602], ["Si", 0.7031, 0.9908, 0.8267], ["Ca", 0.7322, 0.508, 0.9464], ["O", 0.5222, 0.506, 0.967], ["O", 0.6588, 0.6422, 0.9186], ["N", 0.6756, 0.2741, 0.6547], ["N", 0.9209, 0.29, 0.6717], ["Ca", 0.0289, 0.8765, 0.6434], ["O", 0.3307, 0.1391, 0.9693], ["Ca", 0.0241, 0.18, 0.5887], ["O", 0.153, 0.4395, 0.6112], ["Ca", 0.8542, 0.7508, 0.7015], ["O", 0.4571, 0.221, 0.7118], ["O", 0.4963, 0.2152, 0.6117], ["O", 0.0121, 0.9432, 0.6822], ["Ca", 0.1437, 0.6307, 0.5883], ["O", 0.9795, 0.485, 0.9667], ["Ca", 0.6723, 0.3937, 0.7252], ["Ca", 0.6548, 0.1096, 0.9405], ["Si", 0.5761, 0.9644, 0.7878], ["O", 0.791, 0.9231, 0.7191], ["Si", 0.6806, 0.6324, 0.6436], ["Ca", 0.302, 0.8094, 0.6423], ["O", 0.8388, 0.675, 0.5592], ["O", 0.0075, 0.0097, 0.5595], ["O", 0.3486, 0.6828, 0.5589], ["O", 0.1822, 0.8524, 0.9694], ["Ca", 0.7696, 0.021, 0.8861], ["Ca", 0.9919, 0.8432, 0.5862], ["Ca", 0.1617, 0.4201, 0.6533], ["Si", 0.4897, 0.834, 0.5724], ["Ca", 0.7139, 0.7076, 0.8125], ["O", 0.7019, 0.5845, 0.8703], ["Ca", 0.6872, 0.2581, 0.8277], ["Ca", 0.4035, 0.9794, 0.7419], ["N", 0.1952, 0.3472, 0.9649], ["Ca", 0.9918, 0.2965, 0.9471], ["O", 0.8381, 0.4351, 0.855], ["O", 0.6503, 0.3037, 0.9666], ["O", 0.5996, 0.7086, 0.6587], ["O", 0.6735, 0.0204, 0.6629]]}, "definitions": "The barrier for holes is the channel's valence edge less the insulator's, and that for electrons is the insulator's conduction edge less the channel's. By our own rule, the glass's valence edge passes over one filled level for every 20 anions, which in oxides usually puts it 0.2 to 0.7 eV under the highest, and with nitrogen can put it further. Its conduction edge passes over up to as many empty levels that are spread over fewer than ten atoms.", "notes_on_the_results": {"known_limit": "Against 12 measured cases on GaN and SiC, ten of this method's conduction edges were within about 0.8 eV, as often high as low. MgO's was about 3 eV too low, and that of an oxide of Al and Ti 1.5 eV too high. So a change in the barrier for electrons between insulators was no better than predicting none. "}, "run_times": ["r²SCAN and HSE06 on the channel's crystal (8 atoms): 8 s on 16 vCPUs (Intel Xeon).", "melt, quench and vibrations of the glass with PET-MAD, 6 runs (116 atoms): 1,900 to 2,046 s each on 4 vCPUs (AMD EPYC).", "r²SCAN relaxation of the glass in the DFT code, 6 runs (116 atoms): 122 to 689 s each on 16 vCPUs (AMD EPYC, Intel Xeon).", "levels of the glass in the DFT code, once with HSE06 and twice with dielectric-dependent PBE0, 6 runs (116 atoms): 315 to 653 s each on 16 vCPUs (AMD EPYC, Intel Xeon).", "melt and quench of the insulator on the channel with PET-MAD, 10 runs (287 atoms): 526 to 1,738 s each on 16 vCPUs (AMD EPYC, Intel Xeon).", "r²SCAN relaxation of the stack in the DFT code, 10 runs (383 atoms): 188 to 873 s each on 16 vCPUs (AMD EPYC, Intel Xeon)."]}